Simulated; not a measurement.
{"formula": "MgF2", "space_group": "P4_2/mnm", "property": "the gap's shift by zero-point motion and by warming, and its slope", "method": {"name": "the gap with temperature, starting from the crystal as relaxed in r²SCAN", "program": "VASP 6.6.1; our DFT code; the learned potential PET-OMAD; the learned potential PET-MAD", "settings": {"functional": "r2SCAN"}, "run_in": "r²SCAN", "by_quantity": ["band gap: r²SCAN's gap plus its shift to 300 K, by r²SCAN's harmonic phonons, and in part a learned potential's expansion of a structure that it relaxed and DFT didn't", "slope of the gap with temperature, zero-point shift of the gap: r²SCAN's harmonic phonons, and in part a learned potential's expansion of a structure that it relaxed and DFT didn't"], "in_general": "Second-order perturbation theory (Allen, Heine and Cardona, non-adiabatic) shifts the ground state's band edges by PBEsol's or r²SCAN's harmonic phonons, corrected for long polar waves. Thermal expansion comes from a learned potential, which relaxes the crystal itself, and its effect from the ground state's method. Anharmonicity, spin–orbit coupling and excitons are omitted. PBE's zero-point shifts mostly lie within 25% of measured ones (Miglio and others, 2020), and slopes are usually too gentle. A run that names no functional takes r²SCAN where the tool allows that for the crystal, and otherwise PBEsol. In our tests on 15 crystals, r²SCAN's zero-point shifts were 40% over measured ones at the median. PBEsol's shifts are ABINIT's or Quantum ESPRESSO 7.5's, with our own pseudopotentials. r²SCAN's are VASP's, from displaced supercells. Our scripts join the sums and work out α, the expansion, supercells' force constants and, outside ABINIT, the longest waves."}, "caution": "Some of these results are doubtful; see the notes after them.", "structure": {"cell": {"a": 4.622, "c": 3.047}, "sites": [["Mg", "2a", 0, 0, 0], ["F", "4f", 0.3029, 0.3029, 0]], "relaxed_in": "r²SCAN", "starting_structure": "a measured one from the Crystallography Open Database"}, "values": {"zero-point_shift_of_the_gap_with_r²SCAN's_phonons_in_meV": -893, "shift_of_the_gap_at_300_K_from_the_static_crystal's_with_r²SCAN's_phonons_in_meV": -1071, "change_of_the_gap_with_temperature_near_300_K_with_r²SCAN's_phonons_in_meV/K": -1.265, "change_of_the_gap_with_temperature_near_300_K_at_a_fixed_lattice_with_r²SCAN's_phonons_in_meV/K": -1.034, "zero-point_shift_of_the_gap_at_a_fixed_lattice_with_r²SCAN's_phonons_in_meV": -810, "shift_of_the_gap_at_300_K_at_a_fixed_lattice_with_r²SCAN's_phonons_in_meV": -955, "band_gap_at_300_K_with_r²SCAN's_phonons_in_eV": 7.0, "Fröhlich_coupling_α_of_the_more_strongly_coupled_carrier_with_r²SCAN's_phonons": 7.9}, "notes_on_the_results": {"notes": ["The gap with temperature, by the non-adiabatic theory of Allen, Heine and Cardona in VASP, with r²SCAN's electrons and harmonic phonons in the ground state's own cell. Between the ground state's band edges this calculation has a gap of 8.04 eV.", "At a fixed lattice, zero-point motion moves the valence edge (at Γ) by +530 meV and the conduction edge (at Γ) by −280, and so the gap by −810. At 300 K these are +607, −348 and −955 meV.", "For comparison, the long-range field of polar phonons alone would bind a hole by 551 meV (α = 7.9, with ⟨√m⟩² = 3.2 electron masses), and an electron by 226 meV (α = 3.2, with ⟨√m⟩² = 0.54 electron masses). That is Fröhlich's αħω, with ε∞ = 2.0, ε₀ = 5.0 and a mean polar phonon of 70 meV. The Born charges and ε∞ are by perturbation theory in our DFT code, with r²SCAN.", "The phonons' mean energy is 41 meV. The atoms' root mean square displacements along one axis at 0 and 300 K are, in pm: F 5.9 and 9.0; Mg 4.9 and 7.5.", "The thermal expansion is by the quasi-harmonic approximation to first order, in the learned potential PET-OMAD, on a structure that the potential relaxed and DFT didn't. Put on the ground state's own cell, it changes the volume by +1.21% at 0 K and +1.75% at 300 K, by which temperature it has changed a by +0.71% and c by +0.33%. In r²SCAN that moves the gap by −83 and −116 meV, with a slope of −0.231 meV/K near 300 K. A second learned potential, PET-MAD, gives its own expansion, likewise of a structure that it relaxed, by which the gap in r²SCAN moves by −84 and −116 meV, with a slope of −0.221 meV/K. Such potentials' expansions are typically 10 to 20% off measurement, and they often err on which axis expands more.", "In all, the gap lies −893 meV from the static crystal's at 0 K, and −1071 meV at 300 K. Near 300 K it changes by −1.265 meV/K: −1.034 by vibrations and −0.231 by expansion. With r²SCAN's static gap of 8.07 eV, that leaves 7.00 eV at 300 K.", "The phonons were calculated in one supercell, of 48 atoms and with one wave vector for its electrons, and interpolated to a mesh of 24×24×38, with a correction for longer polar waves. Halving that mesh moves the shifts at 0 and 300 K by 2 and 9 meV, and the slope by 0.08 meV/K. A hole couples so strongly that it may well trap itself, which this theory leaves out. The sum's broadening, of 20 meV, makes the polar phonons' part of the slope a tenth or two too steep."], "on_the_method": {"caveats": ["A hole couples so strongly that it may well trap itself, which this theory leaves out.", "A second learned potential, PET-MAD, gives its own expansion, likewise of a structure that it relaxed, by which the gap in r²SCAN moves by −84 and −116 meV, with a slope of −0.221 meV/K. Such potentials' expansions are typically 10 to 20% off measurement, and they often err on which axis expands more."]}}, "run_times": {"this_calculation": ["Our DFT code, r²SCAN single point, 8 runs (6 atoms): from 2 s (128 k-points) to 4 s (588 k-points) on 4 vCPUs (Intel Xeon), summing to 24 s.", "Our DFT code, r²SCAN DFPT permittivity and Born charges with their ground state (6 atoms, 128 k-points): 12 s on 4 vCPUs (Intel Xeon).", "The learned potential PET-OMAD, relaxation, and quasi-harmonic phonons in supercells (6-atom unit cell): 86 s on 4 vCPUs (AMD EPYC).", "Our DFT code, r²SCAN single point with band energies, 7 runs (6 atoms, 128 k-points): from 2 s to 3 s (both of those: bands at 60 k-points) on 4 vCPUs (Intel Xeon), summing to 16 s.", "The learned potential PET-MAD, relaxation, and quasi-harmonic phonons in supercells (6-atom unit cell): 1.8 min on 4 vCPUs (AMD EPYC)."]}}